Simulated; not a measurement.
{"series": "Knocking Zr, kicked with any ligands of its own, off bare monoclinic ZrO₂(-111), along the normal, after a modification (9 in the cell, or 6.8 per nm²)", "what_changes": "the modifier, and with it the site", "about": "These values are gathered from the members' own records, and the series may have further members that aren't given here. A pair of members is compared in the methods that have both. The methods disagree on it if two put it in opposite orders, each by more than any stated margin, and it's otherwise too close to tell if one is within that margin. Signs are counted likewise. A percentage is null where the mean size is within the margin. Agreement between methods doesn't show that they're right.", "quantities": [{"quantity": "the least kick that takes it off, in eV", "methods_and_checks": ["Molecular dynamics in r²SCAN in VASP, on few k-points, with each threshold found to within 3%. Where surfaces are compared, each has one site, chosen for its few bonds to the host, and beside a foreign atom if any is. It needn't be the easiest site. A group's atoms all get the same velocity, and the threshold for a recoil of just one of them could be quite different. A sample was searched again in other functionals. Three thresholds in r²SCAN were checked against electron-beam damage. A threshold's largest part is the energy to free an atom, which was checked by 24 elements' cohesive energies, without zero-point or spin–orbit terms. In r²SCAN those are a mean of 0.36 eV (6%) off, and the differences between elements 0.51 eV (25%), of which 94% have the right sign. The three thresholds meet the marks that were set beforehand, and those differences miss theirs, of 20%. Neither check has a surface of this sort, so it's unchecked."], "members": [{"member": "O replaced by 2 Br: ZrBr₃ from atom 87, with 3 bonds to Br", "note": "ZrBr₄ leaves. Its own record lists doubts.", "r²SCAN": 2.26}, {"member": "O replaced by 2 Cl: ZrCl₂ from atom 93, with 4 bonds to Cl", "note": "Zr₂Cl₈ leaves. Its own record lists doubts.", "r²SCAN": 3.03}]}, {"quantity": "the frozen removal energy, in eV", "methods_and_checks": ["In VASP, on few k-points. The energy to take the kicked atoms far away with every atom frozen, theirs and the slab's, as single points on the r²SCAN structure. The slab and the free atoms are each neutral, and each the lowest that a few starting spins led to. The other methods start from r²SCAN's electronic states, and only rVV10 has long-range dispersion. Nothing relaxes, so it's more than a desorption energy. It can't be measured."], "members": [{"member": "O replaced by 2 Br: ZrBr₃ from atom 87, with 3 bonds to Br", "note": "Its own record lists doubts.", "r²SCAN": 4.45, "r²SCAN+rVV10": 4.94, "PBEsol": 4.45, "RPBE": 3.27, "HSE06": 4.36}, {"member": "O replaced by 2 Cl: ZrCl₂ from atom 93, with 4 bonds to Cl", "note": "Its own record lists doubts.", "r²SCAN": 10.55, "r²SCAN+rVV10": 10.88, "PBEsol": 10.59, "RPBE": 9.27, "HSE06": 10.68}], "agreement": {"margin": 0.1, "all methods": {"on_each_member's_sign": {"agree": 2, "disagree": 0}, "on_each_pair's_order": {"agree": 1, "disagree": 0}}, "r²SCAN+rVV10 against r²SCAN": {"on_each_member's_sign": {"agree": 2, "disagree": 0}, "on_each_pair's_order": {"agree": 1, "disagree": 0}, "mean_difference": 0.41, "mean_absolute_difference_as_percent_of_the_mean_size": 5.5, "mean_absolute_difference_in_changes_between_members_as_percent_of_their_mean_size": 2.6}, "PBEsol against r²SCAN": {"on_each_member's_sign": {"agree": 2, "disagree": 0}, "on_each_pair's_order": {"agree": 1, "disagree": 0}, "mean_difference": 0.02, "mean_absolute_difference_as_percent_of_the_mean_size": 0.3, "mean_absolute_difference_in_changes_between_members_as_percent_of_their_mean_size": 0.7}, "RPBE against r²SCAN": {"on_each_member's_sign": {"agree": 2, "disagree": 0}, "on_each_pair's_order": {"agree": 1, "disagree": 0}, "mean_difference": -1.23, "mean_absolute_difference_as_percent_of_the_mean_size": 16.4, "mean_absolute_difference_in_changes_between_members_as_percent_of_their_mean_size": 1.6}, "HSE06 against r²SCAN": {"on_each_member's_sign": {"agree": 2, "disagree": 0}, "on_each_pair's_order": {"agree": 1, "disagree": 0}, "mean_difference": 0.02, "mean_absolute_difference_as_percent_of_the_mean_size": 1.5, "mean_absolute_difference_in_changes_between_members_as_percent_of_their_mean_size": 3.6}}}]}